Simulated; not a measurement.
{"formula": "Zr4CSb2P", "space_group": "P-3m1", "property": "relaxed structure and formation energy", "method": {"name": "r²SCAN", "program": "dft", "known_error": "On compounds other than oxides and halides in our tests, it missed measured formation enthalpies by 0.06 eV per atom and volumes by 1.6% on average. Its competing phases and elements may have used any of our builds. Put on one zero, their energies agreed within 0.13 meV per atom in nine of ten, but about one magnetic run in fifty ended in another state."}, "notes": ["A learned potential took the relaxation's first steps, and DFT finished it. No distortion of lower symmetry was looked for, except any that an order of spins or orbitals brings, so the crystal may be unstable against one.", "The values with spin–orbit coupling rest on a further run, with no atom moved. All the others leave it out.", "The hull is built from a list of measured and predicted phases of these elements, in the same method. Most of those were relaxed by a learned potential and then loosely by DFT, which in a few left the potential's cell as it was.", "In our tests the cohesive energies of 22 transition metals missed by 0.4 eV per atom on average, and a compound carries its elements' errors in proportion.", "The states at the Fermi level are averaged over about 0.1 eV.", "A label such as Zr1 counts that element's sites, in the structure's order.", "Our list of phases has no other structure of this formula, so none was compared."], "structure": {"cell": {"a": 3.65, "c": 13.624}, "sites": [["Zr", "2d", "1/3", "2/3", 0.0873], ["Zr", "2d", "1/3", "2/3", 0.3929], ["C", "1a", 0, 0, 0], ["Sb", "2d", "1/3", "2/3", 0.7577], ["P", "1b", 0, 0, 0.5]], "relaxed_in": "r²SCAN", "before_relaxation": {"source": "a calculated one from the Open Quantum Materials Database", "space_group": "P-3m1", "cell": {"a": 3.625, "c": 13.859}, "sites": [["Zr", "2d", "1/3", "2/3", 0.086], ["Zr", "2d", "1/3", "2/3", 0.394], ["C", "1a", 0, 0, 0], ["Sb", "2d", "1/3", "2/3", 0.7576], ["P", "1b", 0, 0, 0.5]]}}, "values": {"formation_energy_eV_per_atom": -1.029, "energy_above_hull_meV_per_atom": 75, "cohesive_energy_eV_per_atom": 5.89, "band_gap_eV": 0.0, "states_at_fermi_level_per_eV_per_atom": 0.54, "unenhanced_sommerfeld_coefficient_mJ_per_K2_per_mol_of_atoms": 1.27, "density_g_per_cm3": 6.88, "volume_Å3_per_atom": 19.65, "magnetic_order": "none", "formation_energy_with_spin_orbit_eV_per_atom": -1.03, "band_gap_with_spin_orbit_eV": 0.0, "states_at_fermi_level_with_spin_orbit_per_eV_per_atom": 0.54, "dimensions_of_bonding": 3, "is_polar": false, "nearest_neighbours_Å": {"Zr–C": 2.42, "Zr–P": 2.56, "Zr–Sb": 2.94}, "neighbours": {"Zr1": "3 C at 2.42 Å, 3 Sb at 2.98 Å and 9 Zr (3 at 3.18 and 6 at 3.65 Å)", "Zr2": "3 P at 2.56 Å, 3 Sb at 2.94 Å and 9 Zr (3 at 3.60 and 6 at 3.65 Å)", "C": "6 Zr at 2.42 Å [CZr₆ octahedron, angles 82 to 98°]", "Sb": "6 Zr (3 at 2.94 and 3 at 2.98 Å) [trigonal prism]", "P": "6 Zr at 2.56 Å [PZr₆ octahedron]"}, "shortest_distances_of_other_pairs_Å": {"Sb–Sb": 3.65}, "lowest_mixture_of_other_formulas": [{"formula": "Zr2SbP", "space_group": "P6_3/mmc", "share_of_atoms": 0.5, "formation_energy_eV_per_atom": -1.289, "structure_is_from": "the Materials Project"}, {"formula": "Zr3C2Sb", "space_group": "P6_3/mmc", "share_of_atoms": 0.375, "formation_energy_eV_per_atom": -0.952, "structure_is_from": "OQMD"}, {"formula": "ZrSb", "space_group": "Cmcm", "share_of_atoms": 0.125, "formation_energy_eV_per_atom": -0.814, "structure_is_from": "the Materials Project"}], "energy_above_that_mixture_meV_per_atom": 75}, "notes_on_the_results": {"notes": ["Through its 3 C, Zr1 shares edges with 3 Zr, and corners with 9 Zr (Zr–C–Zr 98 to 180°). Through its 3 P, Zr2 shares edges with 3 Zr, and corners with 9 Zr (Zr–P–Zr 91 to 180°). That count leaves out Sb.", "The formation energy is relative to ω-Zr (lower in r²SCAN than its usual form), graphite, rhombohedral Sb and black P (measured enthalpies usually start from red P or else from white P, which lies higher).", "No lower state came from starting with parallel spins."]}, "run_times": {"relaxation_and_ground_state": ["The learned potential PET-MAD, first guess at the structure, which DFT may not use (8 atoms): 9 s on 4 vCPUs (Intel Xeon).", "r²SCAN single point, 5 runs (8 atoms): from 7 s (225 k-points, light settings) to 14 s (784 k-points) on 4 vCPUs (AMD EPYC), summing to 49 s.", "r²SCAN relaxation (8 atoms, 300 k-points, 5 steps): 9 s on 16 vCPUs (AMD EPYC).", "r²SCAN single point with band energies (8 atoms, 363 k-points, bands at 183 k-points): 5 s on 16 vCPUs (AMD EPYC).", "r²SCAN single point with density of states (8 atoms, 144 k-points, 1,152-point k-mesh for the density of states): 14 s on 4 vCPUs (AMD EPYC).", "r²SCAN+SOC single point with density of states (8 atoms, 144 k-points, 1,152-point k-mesh for the density of states): 19 s on 16 vCPUs (AMD EPYC).", "Together these used 14 vCPU-minutes."]}}